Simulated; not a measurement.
{"formula": "Sc5Ni4Au", "space_group": "P4/mmm", "property": "plasma frequency and Fermi velocity", "method": {"name": "r²SCAN", "program": "The DFT code and BoltzTraP2 26.3.1", "known_error": "In our tests on 28 metals, its plasma frequencies missed the measured ones by 13% in the median and were mostly too high, most of all in the magnets Fe and FeSn, at 1.7 and 2.6 times the measured."}, "notes": ["BoltzTraP2 interpolated the bands from 840 irreducible k-points. The sums over the Fermi surface are at 300 K, without spin–orbit coupling. The plasma frequency is Drude's, unscreened. All electrons are taken to have one mean free path λ, which isn't calculated. Correlations that make electrons heavier are left out."], "values": {"plasma_frequency_eV": 5.91, "rms_fermi_velocity_1e5_m_per_s": 5.56, "resistivity_times_mean_free_path_1e-16_ohm_m2": 8.12, "lowest_plasma_frequency_eV": 5.6, "highest_plasma_frequency_eV": 6.06, "resistivity_times_mean_free_path_along_best_axis_1e-16_ohm_m2": 7.96, "resistivity_times_mean_free_path_along_worst_axis_1e-16_ohm_m2": 8.47}, "structure": {"cell": {"a": 3.179, "c": 16.162}, "sites": [["Sc", "1a", 0, 0, 0], ["Sc", "2g", 0, 0, 0.1926], ["Sc", "2g", 0, 0, 0.3851], ["Ni", "2h", 0.5, 0.5, 0.0958], ["Ni", "2h", 0.5, 0.5, 0.2893], ["Au", "1d", 0.5, 0.5, 0.5]], "relaxed_in": "r²SCAN", "starting_structure": "a calculated one from the Alexandria database"}, "ground_state": {"method": "r²SCAN", "program": "dft", "energy_above_hull_meV_per_atom": 11, "magnetic_order": "none"}, "notes_on_the_results": {"notes": ["The plasma frequency is 6.06 eV in the ab plane and 5.60 along c, with a root mean square of 5.91. On their own k-mesh, these sums have 0.71 states per eV and atom at the Fermi level.", "The resistivity times λ is 7.96 × 10⁻¹⁶ Ω m² in the ab plane and 8.47 along c, with a harmonic mean of 8.12."]}, "run_times": {"this_property": ["r²SCAN single point with band energies (10 atoms, 288 k-points, bands at 63 k-points): 23 s on 4 vCPUs (AMD EPYC).", "r²SCAN single point with band energies, 6 runs (10 atoms, 288 k-points): from 11 s (bands at 144 k-points) to 27 s (bands at 840 k-points) on 16 vCPUs (AMD EPYC), summing to 2.0 min.", "BoltzTraP2, band interpolation and Boltzmann transport, 4 runs (10 atoms, 10 bands): from 6 s (63 irreducible k-points) to 13 s (840 irreducible k-points) on 4 vCPUs (AMD EPYC), summing to 33 s.", "Together these used 35 vCPU-minutes."]}}